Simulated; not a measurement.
{"material": "Ni(111) on TaSi₂(10−11) (C40 structure)", "family": "metal films on ceramics with which they would react", "design": {"metal": "Ni(111)", "substrate": "TaSi2(10-11)"}, "interface": "Ni(111) on TaSi₂(10−11) (C40 structure)", "metal_structure": "fcc", "model": "A clean film on a clean face, at 0 K. It is strained to a common cell with at least six of its atoms to a layer, and never to a smaller one or a multiple of that, even where the two lattices match, so it usually meets the face at many different sites. The work of adhesion is the work to part them, or twice the metal's surface energy if that is less. The contact angle follows from it by the Young–Dupré equation.", "method": "r²SCAN+rVV10 with PAW at 450 eV, in the DFT code. The learned potential PET-MAD searched for the face's reconstruction and the film's placing, and DFT relaxed the lowest that it found, with the ceramic's lower half held and the film's outer layers rigid. There is no dipole correction. Each material's crystal and surface energy, and an insulator's band edges, were calculated once beforehand, and aren't among this design's timed runs.", "check_against_measurements": {"summary": "This method failed its check. On 45 pairs that would react, changes in the work of adhesion were 1.3 J/m² from those of liquid drops, mostly read at second hand, where 0.45 was allowed and predicting none gives 0.94. Under half of the large changes had the right sign. The drops' works were divided by 0.78, for temperature. A real drop lies on the products of its reaction, while this film lies on the unreacted crystal. The angle was not scored, and the height and any barrier are unchecked.", "properties": {}}, "warnings": ["The pair was screened for reactions by a potential with no spin, which can miss this metal's."], "work_of_adhesion_J_per_m2": 4.12, "work_to_part_J_per_m2": 4.12, "work_to_part_before_sides_relax_J_per_m2": 4.89, "work_to_part_by_PET_MAD_J_per_m2": 4.12, "given_back_as_sides_relax_J_per_m2": {"film": 0.63, "ceramic": 0.14}, "contact_angle_degrees": 48, "metal_surface_energy_J_per_m2": 2.47, "ceramic_surface_energy_mean_of_both_faces_J_per_m2": 2.44, "first_layer_above_highest_ceramic_atom_angstrom": 1.44, "first_layer_to_nearest_ceramic_atom": {"Ni–Si": {"least_angstrom": 2.1, "mean_angstrom": 2.4, "film_atoms": 14, "film_atoms_near_the_least": 10, "near_means_within_angstrom": 0.35}, "Ni–Ta": {"least_angstrom": 2.36, "mean_angstrom": 2.78, "film_atoms": 14, "film_atoms_near_the_least": 5, "near_means_within_angstrom": 0.35}}, "in_the_top_angstrom_of_a_cell_of_the_bare_face": "2 Si and 1 Ta", "area_angstrom2": 73.9, "film_principal_strains": [0.0617, -0.045], "angle_as_laid_between_film_shortest_in_plane_bond_and_face_shortest_repeat_degrees": 0.0, "k_mesh": [5, 2, 1], "crystals": ["TaSi₂ is indexed in P6422, with a = 4.767 Å, c = 6.556 Å, as DFT relaxed it. It started from the Crystallography Open Database's entry 1532207, which PET-MAD relaxed first."], "structure_relaxed_by_PET_MAD": {"cell_angstrom": [[-1.402, 4.556, 0.0], [-14.809, -4.556, 0.0], [0.0, 0.0, 28.296]], "elements": ["Si", "Si", "Si", "Si", "Si", "Si", "Si", "Si", "Ta", "Ta", "Ta", "Ta", "Ta", "Ta", "Si", "Si", "Si", "Si", "Si", "Si", "Si", "Si", "Si", "Si", "Si", "Si", "Ta", "Ta", "Ta", "Ta", "Ta", "Ta", "Si", "Si", "Si", "Si", "Si", "Si", "Si", "Si", "Si", "Si", "Si", "Si", "Ta", "Ta", "Ta", "Ta", "Ta", "Ta", "Si", "Si", "Si", "Si", "Ni", "Ni", "Ni", "Ni", "Ni", "Ni", "Ni", "Ni", "Ni", "Ni", "Ni", "Ni", "Ni", "Ni", "Ni", "Ni", "Ni", "Ni", "Ni", "Ni", "Ni", "Ni", "Ni", "Ni", "Ni", "Ni", "Ni", "Ni", "Ni", "Ni", "Ni", "Ni", "Ni", "Ni", "Ni", "Ni", "Ni", "Ni", "Ni", "Ni", "Ni", "Ni", "Ni", "Ni", "Ni", "Ni", "Ni", "Ni", "Ni", "Ni", "Ni", "Ni", "Ni", "Ni", "Ni", "Ni"], "positions_angstrom": [[-1.16, 0.934, 5.619], [-9.265, 0.934, 5.619], [-3.096, -0.409, 5.5], [-11.201, -0.409, 5.5], [-6.43, 0.596, 6.242], [-13.134, -3.959, 6.242], [-3.865, 2.437, 6.922], [-10.568, -2.119, 6.922], [-1.483, 3.309, 6.799], [-8.187, -1.247, 6.799], [-4.948, -1.491, 7.307], [-13.053, -1.491, 7.307], [-2.497, 0.501, 8.021], [-10.603, 0.501, 8.021], [-8.12, 1.24, 7.916], [-14.824, -3.316, 7.916], [-5.041, 0.942, 8.404], [-13.146, 0.942, 8.404], [-6.787, -0.78, 9.058], [-14.892, -0.78, 9.058], [-2.51, 3.059, 9.158], [-9.214, -1.497, 9.158], [-3.554, -1.086, 9.733], [-11.66, -1.086, 9.733], [-1.097, 0.849, 10.234], [-9.203, 0.849, 10.234], [-6.734, 1.668, 10.262], [-13.438, -2.887, 10.262], [-3.572, 1.397, 10.857], [-10.282, -3.168, 10.855], [-1.112, 3.423, 11.439], [-7.822, -1.158, 11.439], [-5.304, -0.437, 11.461], [-13.417, -0.443, 11.479], [-2.22, -0.666, 11.985], [-10.337, -0.683, 11.973], [-5.349, 2.15, 12.55], [-12.069, -2.429, 12.557], [-7.841, 1.406, 12.614], [-14.541, -3.124, 12.571], [-2.165, 1.815, 13.199], [-10.315, 1.808, 13.22], [-6.414, -0.759, 13.684], [-14.506, -0.75, 13.772], [-3.966, 0.011, 13.839], [-12.053, -0.027, 13.839], [-2.164, 4.378, 14.313], [-8.935, -0.264, 14.338], [-6.37, 1.775, 14.834], [-13.188, -2.832, 14.815], [-3.828, 2.507, 14.892], [-10.704, -2.15, 14.991], [-0.898, 2.296, 15.32], [-8.99, 2.177, 15.223], [-8.313, 0.598, 16.728], [-9.009, 2.956, 17.179], [-10.79, 1.029, 16.476], [-12.529, -0.806, 16.518], [-11.421, 3.375, 16.84], [-13.228, 1.443, 16.848], [-15.215, -0.18, 16.624], [-17.267, -1.623, 16.761], [-15.709, 2.15, 17.017], [-17.763, 0.682, 16.789], [-19.661, -0.936, 16.563], [-6.556, 2.09, 17.157], [-20.483, 1.218, 16.662], [-7.333, 4.073, 15.93], [-6.97, 0.405, 18.774], [-7.687, 2.713, 19.004], [-9.568, 1.172, 18.767], [-11.348, -0.466, 18.73], [-10.293, 3.487, 18.942], [-11.978, 1.805, 18.816], [-13.829, 0.046, 18.716], [-15.701, -1.526, 18.786], [-14.415, 2.377, 18.874], [-16.336, 0.747, 18.813], [-18.208, -0.798, 18.789], [-19.888, -2.491, 18.866], [-18.924, 1.452, 18.767], [-20.714, -0.247, 18.692], [-5.594, 0.679, 20.795], [-6.295, 2.957, 20.795], [-8.11, 1.33, 20.795], [-9.926, -0.297, 20.795], [-8.811, 3.608, 20.795], [-10.626, 1.981, 20.795], [-12.442, 0.354, 20.795], [-14.257, -1.273, 20.795], [-13.142, 2.632, 20.795], [-14.958, 1.005, 20.795], [-16.773, -0.622, 20.795], [-18.588, -2.25, 20.795], [-17.474, 1.656, 20.795], [-19.289, 0.028, 20.795], [-8.482, 0.028, 22.796], [-9.183, 2.306, 22.796], [-10.998, 0.679, 22.796], [-12.813, -0.948, 22.796], [-11.699, 2.957, 22.796], [-13.514, 1.33, 22.796], [-15.329, -0.297, 22.796], [-17.144, -1.924, 22.796], [-16.03, 1.981, 22.796], [-17.845, 0.354, 22.796], [-19.66, -1.273, 22.796], [-6.667, 1.656, 22.796], [-20.361, 1.005, 22.796], [-7.368, 3.934, 22.796]]}, "structure_relaxed_by_DFT": {"cell_angstrom": [[-1.402, 4.556, 0.0], [-14.809, -4.556, 0.0], [0.0, 0.0, 28.296]], "elements": ["Si", "Si", "Si", "Si", "Si", "Si", "Si", "Si", "Ta", "Ta", "Ta", "Ta", "Ta", "Ta", "Si", "Si", "Si", "Si", "Si", "Si", "Si", "Si", "Si", "Si", "Si", "Si", "Ta", "Ta", "Ta", "Ta", "Ta", "Ta", "Si", "Si", "Si", "Si", "Si", "Si", "Si", "Si", "Si", "Si", "Si", "Si", "Ta", "Ta", "Ta", "Ta", "Ta", "Ta", "Si", "Si", "Si", "Si", "Ni", "Ni", "Ni", "Ni", "Ni", "Ni", "Ni", "Ni", "Ni", "Ni", "Ni", "Ni", "Ni", "Ni", "Ni", "Ni", "Ni", "Ni", "Ni", "Ni", "Ni", "Ni", "Ni", "Ni", "Ni", "Ni", "Ni", "Ni", "Ni", "Ni", "Ni", "Ni", "Ni", "Ni", "Ni", "Ni", "Ni", "Ni", "Ni", "Ni", "Ni", "Ni", "Ni", "Ni", "Ni", "Ni", "Ni", "Ni", "Ni", "Ni", "Ni", "Ni", "Ni", "Ni", "Ni", "Ni"], "positions_angstrom": [[-1.16, 0.934, 5.619], [-9.265, 0.934, 5.619], [-3.096, -0.409, 5.5], [-11.201, -0.409, 5.5], [-6.43, 0.596, 6.242], [-13.134, -3.959, 6.242], [-3.865, 2.437, 6.922], [-10.568, -2.119, 6.922], [-1.483, 3.309, 6.799], [-8.187, -1.247, 6.799], [-4.948, -1.491, 7.307], [-13.053, -1.491, 7.307], [-2.497, 0.501, 8.021], [-10.603, 0.501, 8.021], [-8.12, 1.24, 7.916], [-14.824, -3.316, 7.916], [-5.041, 0.942, 8.404], [-13.146, 0.942, 8.404], [-6.787, -0.78, 9.058], [-14.892, -0.78, 9.058], [-2.51, 3.059, 9.158], [-9.214, -1.497, 9.158], [-3.554, -1.086, 9.733], [-11.66, -1.086, 9.733], [-1.097, 0.849, 10.234], [-9.203, 0.849, 10.234], [-6.734, 1.668, 10.262], [-13.438, -2.887, 10.262], [-3.579, 1.4, 10.85], [-10.284, -3.165, 10.845], [-1.113, 3.416, 11.464], [-7.815, -1.164, 11.467], [-5.305, -0.433, 11.482], [-13.413, -0.442, 11.484], [-2.222, -0.658, 11.979], [-10.33, -0.679, 11.978], [-5.351, 2.162, 12.555], [-12.073, -2.415, 12.556], [-7.818, 1.391, 12.645], [-14.521, -3.144, 12.594], [-2.157, 1.814, 13.233], [-10.302, 1.79, 13.255], [-6.389, -0.758, 13.761], [-14.482, -0.775, 13.807], [-3.945, 0.034, 13.85], [-12.04, -0.01, 13.833], [-2.143, 4.374, 14.351], [-8.902, -0.294, 14.36], [-6.314, 1.777, 14.87], [-13.155, -2.855, 14.834], [-3.818, 2.52, 14.909], [-10.7, -2.114, 14.984], [-0.865, 2.302, 15.342], [-8.91, 2.15, 15.224], [-8.328, 0.562, 16.768], [-9.05, 2.908, 17.18], [-10.805, 1.057, 16.539], [-12.556, -0.753, 16.599], [-11.459, 3.383, 16.885], [-13.226, 1.511, 16.902], [-15.199, -0.178, 16.694], [-17.243, -1.619, 16.802], [-15.698, 2.136, 17.05], [-17.73, 0.691, 16.843], [-19.637, -0.943, 16.621], [-6.56, 2.045, 17.198], [-20.433, 1.232, 16.735], [-7.291, 4.11, 16.069], [-6.976, 0.402, 18.831], [-7.704, 2.712, 19.028], [-9.564, 1.16, 18.817], [-11.341, -0.487, 18.803], [-10.286, 3.464, 18.984], [-11.973, 1.786, 18.872], [-13.817, 0.063, 18.771], [-15.686, -1.533, 18.839], [-14.428, 2.379, 18.921], [-16.327, 0.74, 18.868], [-18.206, -0.8, 18.832], [-19.893, -2.494, 18.912], [-18.927, 1.45, 18.817], [-20.724, -0.254, 18.744], [-5.589, 0.693, 20.849], [-6.29, 2.971, 20.849], [-8.105, 1.344, 20.849], [-9.92, -0.283, 20.849], [-8.806, 3.622, 20.849], [-10.621, 1.995, 20.849], [-12.436, 0.368, 20.849], [-14.251, -1.259, 20.849], [-13.137, 2.646, 20.849], [-14.952, 1.019, 20.849], [-16.767, -0.608, 20.849], [-18.582, -2.235, 20.849], [-17.468, 1.67, 20.849], [-19.283, 0.043, 20.849], [-8.476, 0.043, 22.85], [-9.177, 2.321, 22.85], [-10.992, 0.694, 22.85], [-12.807, -0.934, 22.85], [-11.693, 2.971, 22.85], [-13.508, 1.344, 22.85], [-15.324, -0.283, 22.85], [-17.139, -1.91, 22.85], [-16.024, 1.995, 22.85], [-17.84, 0.368, 22.85], [-19.655, -1.259, 22.85], [-6.661, 1.67, 22.85], [-20.356, 1.019, 22.85], [-7.362, 3.948, 22.85]]}, "notes_on_the_results": {"warnings": ["By PET-MAD's energies of known phases, these two would react, by 0.47 eV an atom. This is their contact before any new phase has grown."]}, "run_times": ["search of a film's placings with PET-MAD (110 atoms): 136 s on 16 vCPUs (AMD EPYC).", "r²SCAN+rVV10 relaxation of a slab (110 atoms): 438 s on 60 vCPUs (Intel Xeon).", "r²SCAN+rVV10 relaxation of a slab, 4 runs (54 to 56 atoms): 88 to 3,727 s each on 16 vCPUs (Intel Xeon)."]}